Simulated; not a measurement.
{"formula": "TaCr2", "space_group": "Fd-3m", "property": "phonon-limited electrical resistivity", "method": {"name": "Harmonic phonons and their coupling to the electrons by linear response in PBEsol, with spin–orbit coupling, and then the Boltzmann equation, whose result our own script scales to the converged plasma energy", "program": "dft", "known_error": "In our tests on 16 heavy metals it gave 0.6 to 1.3 times the measured resistivities, and typically 0.85 times."}, "notes": ["The mesh of phonons stands for a supercell 12 Å wide. The electrons' smearing of 0.4 eV, with which the phonons were calculated, can hide a weak charge-density wave. For the sums over the Fermi surface, the phonons and their coupling were interpolated onto a much denser mesh.", "Spin fluctuations are left out, and if they are strong here they would add to the resistivity.", "In our tests on 19 superconductors, which were without spin–orbit coupling, λ in PBEsol missed the value inferred from experiment by a factor of 1.4 on average.", "It's in PBEsol since we don't run r²SCAN's linear response with spin–orbit coupling.", "The remaining notes are on the crystal's structure and ground state.", "r²SCAN puts the magnetic metals Cr, Fe and Co too low in energy beside many of their compounds, so one that has been made can seem unstable, most of all where that element is among its competing phases."], "caution": "Some of these results are doubtful; see the notes after them.", "values": {"resistivity_300K_microohm_cm": 52, "resistivity_rise_300K_percent_per_K": 0.38, "resistivity_77K_microohm_cm": 5.9, "resistivity_of_8nm_wire_along_best_of_three_axes_300K_microohm_cm": 66, "current_weighted_mean_free_path_300K_nm": 2.5, "drude_lifetime_300K_fs": 6.9, "electronic_thermal_conductivity_by_wiedemann_franz_300K_W_per_m_K": 14, "plasma_energy_eV": 3.7, "root_mean_square_fermi_speed_1e6_m_per_s": 0.24, "states_of_both_spins_at_fermi_level_per_eV_per_atom": 1.2, "electron_phonon_coupling_lambda": 0.78, "transport_electron_phonon_coupling": 0.78, "phonon_energy_below_which_half_of_the_transport_coupling_lies_meV": 24, "phonon_energy_below_which_half_of_the_resistivity_at_77K_lies_meV": 18}, "structure": {"origin_choice": 2, "cell": {"a": 6.893}, "sites": [["Ta", "8a", 0.125, 0.125, 0.125], ["Cr", "16d", 0.5, 0.5, 0.5]], "relaxed_in": "r²SCAN", "starting_structure": "a calculated one from the Materials Project"}, "ground_state": {"method": "r²SCAN", "program": "dft", "energy_above_hull_meV_per_atom": 60, "magnetic_order": "none"}, "notes_on_the_results": {"notes": ["The values aren't for the structure given, but for the one to which it relaxes again in PBEsol without spin–orbit coupling, where its volume is 1.6% smaller.", "The density of states is averaged over much less than 0.1 eV, and a mean over that range differs from it.", "In μΩ cm, the resistivity is 1207 times the transport coupling, λ_tr, over the square of the plasma energy in eV, times 0.92 for how fully 300 K excites the phonons, and times 0.81 for the rest: the current favours the states that scatter least, and the bands change within kT of the Fermi level. The rise with temperature and the value at 77 K are by Ziman's formula, which at 77 K lay 10 to 80% above the full Boltzmann equation in our tests.", "The mean free path is so short that a real crystal's resistivity would begin to saturate, below the value given. The wire is a square one along an edge of the cubic cell, whose walls scatter every electron diffusely. Wires in other directions may differ: in our two tests on cubic metals, they gave up to 7% more in NiAl, and about twice as much in ReO₃.", "The mean free path isn't scaled to the converged plasma energy, and its convergence with the mesh for the Fermi surface wasn't checked. With an eighth of the points on the mesh for the Fermi surface, the resistivity comes out within 1%, and the wire's differs by under 1%. The density of states on the mesh for the Fermi surface is 5% above the converged one, so λ is probably about as much too high. The figure that is given for the states at the Fermi level is the converged one, and not the mesh's. The phonons' own mesh wasn't refined. At q = (0.5, 0.5, 0.5) in the reciprocal axes of the cell that is given, where a distortion would double the primitive cell, the phonons are merely interpolated, so an instability there could be missed."]}, "run_times": {"this_property": ["PBEsol single point, 2 runs (6 atoms): 3 s (10×10×10 k-mesh) and 4 s (5×5×5 k-mesh) on 4 vCPUs (AMD EPYC).", "PBEsol relaxation (6 atoms, 8×8×8 k-mesh, 5 steps): 3 s on 4 vCPUs (AMD EPYC).", "PBEsol+SOC DFPT electron–phonon coupling with its ground state, Boltzmann resistivity and Eliashberg equations (6 atoms, 432 k-points, 16-point q-mesh, 8,192-point fine k- and q-mesh): 34 min on 60 vCPUs (AMD EPYC).", "Together these used 35 vCPU-hours."]}}